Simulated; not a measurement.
{"formula": "Ge2Se3", "space_group": "R-3m", "property": "surface energy and work function", "of": {"face": "(0 1 -1 5)", "termination": "Se, with Ge2Se at 0.29 Å beneath it as cut"}, "method": {"name": "r²SCAN+rVV10 on a slab", "program": "dft", "known_error": "In our r²SCAN tests, work functions were 0.2 eV too low on average and up to 0.7 (37 faces of 16 crystals), and five elements' mean surface energies within 21% of measurement; compounds' are untested."}, "notes": ["The surface stress is rough: in our test on one face of a metal, it went from 0.8 to 1.9 N/m with the mesh and the thickness.", "Layers, chains or molecules can stay where the learned potential left them, with forces under the limit, so the outer atoms' moves are unsure.", "The cut breaks 10.1 Ge–Se (2.57 to 2.75 Å) bonds per nm², for the two new faces together.", "The slab is bare and stoichiometric. A learned potential (PET-OMat) chose its cut and starting positions, from which r²SCAN+rVV10 relaxed it. A reconstruction may have been missed, and no other thickness was tried."], "values": {"surface_energy_J_per_m2": 0.35, "work_function_eV": 5.27, "tensile_surface_stress_averaged_over_directions_N_per_m": 1.0, "outer_atoms_move_out_from_slab_middle_A": {"Se": 0.28}}, "structure": {"cell": {"a": 3.715, "c": 27.766}, "sites": [["Ge", "6c", 0, 0, 0.3951], ["Se", "3a", 0, 0, 0], ["Se", "6c", 0, 0, 0.2208]], "relaxed_in": "r²SCAN+rVV10", "starting_structure": "a calculated one from the Alexandria database", "slab": {"atoms": 30, "thickness_A": 16.7, "surface_cell": {"a": 3.72, "b": 10.86, "gamma": 80.1}}}, "ground_state": {"method": "r²SCAN+rVV10", "program": "dft", "energy_above_hull_meV_per_atom": 75, "magnetic_order": "none"}, "notes_on_the_results": {"notes": ["Another cut of this face gives 0.41 J/m²."]}, "run_times": {"this_property": ["The learned potential PET-OMat, first guess at the structure, which DFT may not use (5 atoms): 13 s on 4 vCPUs (AMD EPYC).", "The learned potential PET-OMat, screening and relaxations of candidate slabs, 3 runs (at most 112 atoms): from 73 s (1 face) to 2.8 min (13 faces) on 16 vCPUs (AMD EPYC), summing to 5.5 min.", "r²SCAN+rVV10 relaxation in a fixed cell (10 atoms, 100 k-points, cell with vacuum, 9 steps): 25 s on 4 vCPUs (Intel Xeon 6975P-C).", "r²SCAN+rVV10 single point, 2 runs: 13 s (10 atoms, 225 k-points, cell with vacuum) and 27 s (5 atoms, 1,800 k-points) on 4 vCPUs (Intel Xeon 6975P-C).", "r²SCAN+rVV10 relaxation in a fixed cell, 3 runs (cell with vacuum): from 69 s (30 atoms, 40 k-points, 6 steps) to 3.8 min (60 atoms, 20 k-points, 9 steps) on 16 vCPUs (AMD EPYC), summing to 6.5 min.", "r²SCAN+rVV10 single point, 5 runs: from 33 s (5 atoms, 1,980 k-points) to 1.7 min (60 atoms, 45 k-points, cell with vacuum) on 16 vCPUs (AMD EPYC), summing to 5.1 min.", "r²SCAN+rVV10 single point (5 atoms, 1,800 k-points): 58 s on 4 vCPUs (AMD EPYC).", "Together these used 4.7 vCPU-hours.", "These runs were for 4 cuts of its faces together."]}}